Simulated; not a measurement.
{"formula": "Bi3GaSe6", "space_group": "Cmc2_1", "property": "orbital make-up of the electronic states", "method": {"name": "r²SCAN+rVV10, with Löwdin's projections of the states", "program": "our DFT code", "known_error": "In our tests on 61 crystals, our DFT code and VASP agreed within 0.05 eV on a centre and 1 point on a share nine times in ten, but another choice of orbitals often changes a share by 10 to 60% of itself, and typically moves a centre by 0.1 eV, or by 0.3 for an early metal's d and 0.7 for a metal's p."}, "notes": ["Our DFT code projects the states on free atoms' orbitals, made orthogonal by Löwdin's method, and our own script averages over energy, so counts and shares are approximate.", "A shell's centre is the mean energy of the middle 80% of its filled states, over all its element's atoms, and its marks are the means around their 10% and 90% points. Its count includes its share of the bonds, so a formally empty shell has one too.", "Energies are from the valence-band top, and states are counted down to −17 eV. A shell may have gaps between its marks, so its centre is a mean and needn't be a level. Weight in a distant band can pull a mark far out, and the centre too.", "The shares of the highest filled and the lowest empty state are means over any states that are degenerate with them. Those within 0.3 eV can differ, since a flatter band nearby can outweigh that state.", "The rest of the states lies in shells that aren't named, such as most elements' outer s, or in no orbital, as between the atoms.", "These states are calculated without spin–orbit coupling, which would split Bi 6p and Se 4p.", "The remaining notes are on the crystal's structure and ground state.", "Without spin–orbit coupling, the gap in r²SCAN+rVV10 of a compound of Pb, Bi or Po can be far wider than the real one, as it is in PbTe and Bi₂Te₃.", "With spin–orbit coupling a gap in r²SCAN+rVV10 is usually too narrow, so it needn't be nearer the real one than the gap without."], "caution": "The crystal's structure or ground state is in some doubt; see the notes after the results.", "structure": {"cell": {"a": 11.461, "b": 14.16, "c": 6.835}, "sites": [["Bi", "4a", 0, 0.0991, 0], ["Bi", "8b", 0.1847, 0.3983, 0.0985], ["Ga", "4a", 0, 0.3018, 0.6355], ["Se", "4a", 0, 0.279, 0.2915], ["Se", "4a", 0, 0.457, 0.7812], ["Se", "8b", 0.1624, 0.0324, 0.3011], ["Se", "8b", 0.1654, 0.2338, 0.8074]], "relaxed_in": "r²SCAN+rVV10", "starting_structure": "a calculated one from the Alexandria database"}, "values": {"filled_shells": {"Bi 6s": {"electrons_per_atom": 2.0, "centre_eV": -10.13, "lower_mark_eV": -13.2, "upper_mark_eV": -3.8}, "Bi 6p": {"electrons_per_atom": 2.3, "centre_eV": null, "lower_mark_eV": null, "upper_mark_eV": -1.5}, "Ga 4s": {"electrons_per_atom": 1.0, "centre_eV": -7.25, "lower_mark_eV": -13.4, "upper_mark_eV": -4.7}, "Ga 4p": {"electrons_per_atom": 1.8, "centre_eV": null, "lower_mark_eV": null, "upper_mark_eV": -1.5}, "Se 4p": {"electrons_per_atom": 4.5, "centre_eV": -2.07, "lower_mark_eV": -5.0, "upper_mark_eV": -0.4}}, "shares_within_0.3_eV_of_the_valence_band_top_percent": {"Se 4p": 90, "Bi 6s": 6, "Bi 6p": 2, "the rest": 2}, "shares_within_0.3_eV_of_the_conduction_band_bottom_percent": {"Bi 6p": 62, "Se 4p": 17, "Ga 4s": 3, "Ga 4p": 2, "the rest": 15}, "shares_of_the_highest_filled_state_percent": {"Se 4p": 95, "Bi 6s": 2, "Bi 6p": 2, "the rest": 1}, "shares_of_the_lowest_empty_state_percent": {"Bi 6p": 64, "Se 4p": 13, "Ga 4s": 4, "Ga 4p": 3, "Bi 6s": 1, "the rest": 16}}, "ground_state": {"method": "r²SCAN+rVV10", "program": "our DFT code", "energy_above_hull_meV_per_atom": 62, "magnetic_order": "none"}, "notes_on_the_results": {"notes": ["Part of Bi 6p lies far down, among the s bands, which pull its lower mark down to −10.4 eV, and can pull its centre too, which comes out at −3.66 eV, so neither is given as a value.", "Part of Ga 4p lies far down, among the s bands, which pull its lower mark down to −13.0 eV, and can pull its centre too, which comes out at −5.74 eV, so neither is given as a value.", "The remaining notes are on the crystal's structure and ground state.", "The ground state's band edges weren't searched for again with spin–orbit coupling, so its gap with that may be too wide."]}, "run_times": {"this_property": ["Our DFT code, r²SCAN+rVV10 single point with density of states (20 atoms, 36 k-points, 392-point k-mesh for the density of states): 1.9 min on 16 vCPUs (AMD EPYC)."]}}